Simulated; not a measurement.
{"formula": "La6WO12", "space_group": "R-3", "property": "effective masses", "method": {"name": "r²SCAN without spin–orbit coupling or phonons, as the bare bands' conductivity masses, averaged over each edge's carriers at 300 K", "program": "The DFT code and BoltzTraP2 26.3.1"}, "notes": ["A carrier's mass is the harmonic mean over directions.", "The distance to the next band is the least at one k-point, among the states within 0.1 eV of the edge.", "Spin–orbit coupling on its heavy atoms can change the masses markedly.", "Coordinates of k are in the reciprocal axes of the conventional cell.", "The remaining notes are on the crystal's structure and ground state.", "In a wide-gap oxide of Ti, V, Nb, Ta, Mo or W, the gap in r²SCAN is typically 0 to 15% below the measured edge of absorption, by our tests."], "caution": "Some of these results are doubtful; see the notes after them.", "values": {"electron_mass_mₑ": 11, "electron_masses_by_direction_mₑ": {"in the ab plane": 12, "along c": 11}, "electron_density_of_states_mass_mₑ": 13, "effective_density_of_conduction_states_at_300_K_per_cm3": 1.2e+21, "conduction_bottom_at": "near k = (0, 1, 0.2)", "distance_to_the_next_conduction_band_eV": 0.06, "hole_mass_mₑ": 5.6, "hole_masses_by_direction_mₑ": {"in the ab plane": 4.5, "along c": 10}, "hole_density_of_states_mass_mₑ": 15, "effective_density_of_valence_states_at_300_K_per_cm3": 1.4e+21, "valence_top_at": "near k = (0.5, −0.42, 0.07)", "distance_to_the_next_valence_band_eV": 0.0}, "structure": {"cell": {"a": 10.306, "c": 9.936}, "sites": [["La", "18f", 0.0477, 0.2561, 0.6487], ["W", "3a", 0, 0, 0], ["O", "18f", 0.0372, 0.2276, 0.4045], ["O", "18f", 0.0399, 0.175, 0.8937]], "relaxed_in": "r²SCAN", "starting_structure": "a calculated one from the Alexandria database"}, "ground_state": {"method": "r²SCAN", "program": "dft", "energy_above_hull_meV_per_atom": 0, "magnetic_order": "none"}, "notes_on_the_results": {"on_the_method": {"known_error": "We have no test on bands as narrow as its electrons' and holes', whose masses depend strongly on the functional, and whose real carriers often hop as small polarons."}}, "run_times": {"this_property": ["r²SCAN single point with band energies, 5 runs (19 atoms, 54 k-points): from 10 s (bands at 32 k-points) to 43 s (bands at 320 k-points) on 16 vCPUs (AMD EPYC), summing to 1.9 min.", "r²SCAN single point with band energies, 2 runs (19 atoms, 54 k-points): 23 s (bands at 2 k-points) and 33 s (bands at 14 k-points) on 4 vCPUs (Intel Xeon).", "BoltzTraP2, band interpolation and Boltzmann transport (19 atoms, 9 bands, 504 irreducible k-points): 15 s on 4 vCPUs (AMD EPYC).", "Together these used 35 vCPU-minutes."]}}